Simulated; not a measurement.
{"formula": "GaSbTe3", "space_group": "P2_1/m", "property": "electric field gradients and quadrupole couplings", "method": {"name": "r²SCAN+rVV10", "program": "dft", "known_error": "In our tests on 74 crystals, 83 quadrupole couplings of various elements lay typically 10% from the measured ones, and within 25% four times in five, though small ones can be far off."}, "notes": ["The gradients are for atoms at rest. Vzz is the tensor's principal value of largest size. A coupling is the size of eQVzz/h, for the isotope's tabulated quadrupole moment Q (Stone, IAEA, INDC(NDS)-0833, 2021). A site's number counts its element's sites in the structure's order.", "Spin–orbit coupling is left out, which can move the gradients at and beside Sb and Te. In our tests it moved some heavy elements' by next to nothing, and Bi's in Bi₂Se₃ by over half.", "The remaining notes are on the crystal's structure and ground state.", "Without spin–orbit coupling, a narrow gap in r²SCAN+rVV10 of a compound of Sb, Te, Hg or Tl can be too wide as well as too narrow."], "caution": "Some of these results are doubtful; see the notes after them.", "values": {"sites": {"Ga": {"Vzz_1e21_V_per_m2": -5.41, "asymmetry": 0.02, "isotope": "69Ga", "quadrupole_coupling_size_MHz": 22.4, "highest_NQR_line_MHz": 11.2}, "Sb": {"Vzz_1e21_V_per_m2": 2.3, "asymmetry": 1.0, "isotope": "121Sb", "quadrupole_coupling_size_MHz": 30.2, "highest_NQR_line_MHz": 7.99}, "Te1": {"Vzz_1e21_V_per_m2": -20.7, "asymmetry": 0.65}, "Te2": {"Vzz_1e21_V_per_m2": 21.0, "asymmetry": 0.03}, "Te3": {"Vzz_1e21_V_per_m2": 22.6, "asymmetry": 0.47}}}, "structure": {"cell": {"a": 6.896, "b": 4.231, "c": 11.515, "beta": 98.62}, "sites": [["Ga", "2e", 0.0194, 0.25, 0.2578], ["Sb", "2e", 0.4421, 0.25, 0.8255], ["Te", "2e", 0.1213, 0.25, 0.6342], ["Te", "2e", 0.3933, 0.25, 0.3248], ["Te", "2e", 0.7932, 0.25, 0.0538]], "relaxed_in": "r²SCAN+rVV10", "starting_structure": "a calculated one from the Alexandria database"}, "ground_state": {"method": "r²SCAN+rVV10", "program": "dft", "energy_above_hull_meV_per_atom": 45, "magnetic_order": "none"}, "notes_on_the_results": {"notes": ["By Löwdin's projections, Sb's p orbital along the axis of Vzz holds 0.90 electrons, and the two across it 0.91 each on average. These counts move charge from anions to cations, so they compare only between sites with like neighbours, and to about 0.03 electron. In our tests an imbalance of under 0.2 electron followed the gradient poorly.", "Where the asymmetry is near 1, Vzz's sign and axis say little."]}, "run_times": {"this_property": ["r²SCAN+rVV10 single point with electric field gradients (10 atoms, 126 k-points): 14 s on 16 vCPUs (AMD EPYC).", "r²SCAN+rVV10 single point (10 atoms, 126 k-points): 13 s on 16 vCPUs (AMD EPYC).", "Together these used 7.2 vCPU-minutes."]}}